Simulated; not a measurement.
{"formula": "C6H6NO8PrS", "space_group": "P-1", "property": "phonon spectrum", "method": {"name": "harmonic phonons by finite displacements in r²SCAN+rVV10", "program": "Our DFT code for the forces and phonopy 4.13 for the interpolation, with our own scripts for the force constants and sums", "known_error": "In our tests of r²SCAN on insulators without moments, the highest optical frequency at Γ, without any longitudinal shift, was typically 1.3% from the measured one (91 crystals) and the entropy at 298 K 1.2% (62), with nine in ten within about 6 and 4%, but one soft polar mode was 30% too low."}, "notes": ["The force constants are from frozen waves at 8 distinct wavevectors, on a superlattice that is at least 13 Å across.", "The LO–TO splitting is from Born charges and ε∞ found by perturbation theory in our DFT code with r²SCAN.", "The optical frequencies at Γ are without the shift of the longitudinal modes.", "The sums over the modes are given whether or not the crystal survives to each temperature, and leave out anharmonicity and thermal expansion.", "The sums also lack the part of the 4f electrons that are held in the core.", "An instability between the calculated wavevectors could be missed, as could a weak one to a uniform strain.", "The Debye temperature is that of a Debye spectrum with the same mean frequency, and can lie far from the usual one, which rests on the sound waves.", "The dispersion's lines are in the reciprocal axes of the conventional cell, and run from Γ up to the wave that doubles the primitive cell. A point with * is interpolated, which is least sure for the lowest branches, and can make a real mode imaginary. At ζ = 0 the longitudinal modes have their shift for that direction. Only the lowest and the highest modes are listed, and … stands for the rest.", "Wavevectors q are in the reciprocal axes of the conventional cell.", "Our tests of these vibrations against measurement had no crystal with a partly filled 4f shell in the core.", "The remaining notes are on the crystal's structure and ground state.", "Pr is calculated as trivalent, with its 4f electrons held in the core, so their moment and levels are left out. Its PAW file is pslibrary's, regenerated with an added f projector that was set by agreement with VASP.", "Pr's filled 4f level can really lie above the anions' bands, and narrow the gap greatly.", "The gap in r²SCAN+rVV10 is usually too narrow, unless a real 4f level lies inside it."], "caution": "Some of these results are doubtful; see the notes after them.", "structure": {"cell": {"a": 6.567, "b": 7.254, "c": 10.306, "alpha": 102.79, "beta": 93.67, "gamma": 91.84}, "sites": [["N", "2i", 0.1988, 0.1272, 0.1465], ["H", "2i", 0.1448, 0.4608, 0.7225], ["H", "2i", 0.1831, 0.8448, 0.1509], ["H", "2i", 0.2227, 0.407, 0.1376], ["H", "2i", 0.3112, 0.6104, 0.6977], ["H", "2i", 0.2946, 0.3261, 0.892], ["H", "2i", 0.2694, 0.7414, 0.9112], ["Pr", "2i", 0.3314, 0.2338, 0.4857], ["C", "2i", 0.2135, 0.9423, 0.0878], ["C", "2i", 0.2351, 0.2646, 0.0795], ["C", "2i", 0.2585, 0.8903, 0.9562], ["C", "2i", 0.273, 0.2165, 0.9469], ["C", "2i", 0.2838, 0.027, 0.8822], ["C", "2i", 0.3238, 0.9807, 0.7374], ["O", "2i", 0.0392, 0.7382, 0.4949], ["O", "2i", 0.1053, 0.6366, 0.262], ["O", "2i", 0.1403, 0.1741, 0.2676], ["O", "2i", 0.2865, 0.4781, 0.7015], ["O", "2i", 0.263, 0.0957, 0.6718], ["O", "2i", 0.3328, 0.8749, 0.4093], ["O", "2i", 0.3377, 0.5597, 0.4344], ["O", "2i", 0.4208, 0.8338, 0.6939], ["S", "2i", 0.1956, 0.7019, 0.3983]], "relaxed_in": "r²SCAN+rVV10", "starting_structure": "a measured one from the Crystallography Open Database"}, "values": {"has_imaginary_modes": null, "highest_frequency_cm-1": 3517, "optical_frequencies_at_gamma_cm-1": [68, 79, 80, 91, 95, 101, 109, 116, 118, 126, 134, 135, 144, 145, 147, 149, 160, 162, 167, 174, 177, 180, 187, 200, 205, 206, 207, 224, 229, 232, 236, 239, 240, 243, 257, 264, 268, 299, 306, 337, 342, 400, 404, 421, 422, 423, 432, 470, 472, 484, 489, 511, 512, 540, 541, 581, 584, 591, 595, 603, 603, 636, 636, 650, 651, 665, 668, 717, 718, 742, 750, 796, 798, 829, 834, 865, 870, 874, 880, 882, 883, 903, 915, 985, 991, 994, 995, 1006, 1007, 1011, 1037, 1064, 1065, 1125, 1132, 1133, 1137, 1172, 1177, 1194, 1195, 1216, 1218, 1278, 1280, 1301, 1307, 1336, 1337, 1405, 1413, 1477, 1478, 1522, 1524, 1575, 1576, 1611, 1611, 1616, 1623, 1653, 1656, 3178, 3178, 3180, 3180, 3186, 3186, 3193, 3194, 3445, 3447, 3494, 3496], "highest_longitudinal_frequency_at_gamma_cm-1": 3517, "frequencies_at_zone_boundary_cm-1": {"q = (0, 0, 1/2)": [21, 38, 61, 74, 81, 86, 87, 92, 92, 109, 113, 126, 126, 129, 139, 141, 145, 146, 148, 158, 160, 168, 172, 184, 186, 194, 194, 196, 209, 211, 219, 229, 233, 235, 240, 244, 248, 250, 264, 274, 301, 301, 340, 346, 402, 411, 420, 421, 424, 433, 469, 471, 485, 490, 511, 512, 541, 542, 578, 585, 594, 597, 603, 609, 636, 637, 651, 656, 665, 668, 717, 718, 749, 756, 796, 798, 830, 834, 867, 868, 875, 881, 883, 883, 903, 915, 985, 992, 994, 995, 1005, 1009, 1009, 1038, 1064, 1065, 1125, 1131, 1132, 1138, 1175, 1177, 1194, 1213, 1218, 1219, 1282, 1292, 1301, 1307, 1336, 1337, 1413, 1427, 1477, 1478, 1524, 1525, 1575, 1577, 1611, 1611, 1616, 1627, 1654, 1656, 3178, 3178, 3180, 3181, 3186, 3186, 3193, 3195, 3445, 3447, 3494, 3496], "q = (1/2, 0, 0)": [36, 48, 61, 74, 91, 97, 100, 100, 103, 113, 114, 118, 126, 133, 137, 143, 147, 153, 156, 158, 166, 169, 169, 178, 186, 189, 192, 203, 209, 212, 219, 221, 232, 237, 241, 243, 247, 258, 260, 269, 299, 311, 338, 342, 401, 403, 420, 425, 425, 429, 471, 473, 486, 488, 511, 514, 540, 548, 581, 584, 592, 594, 601, 606, 638, 639, 651, 652, 666, 667, 718, 720, 744, 747, 798, 799, 830, 832, 867, 872, 878, 879, 882, 883, 907, 914, 988, 993, 993, 995, 1007, 1007, 1010, 1035, 1064, 1064, 1131, 1132, 1141, 1173, 1174, 1181, 1192, 1193, 1217, 1218, 1276, 1279, 1301, 1306, 1336, 1336, 1408, 1409, 1477, 1477, 1522, 1523, 1575, 1576, 1611, 1612, 1615, 1628, 1654, 1656, 3178, 3178, 3180, 3180, 3186, 3186, 3193, 3194, 3448, 3449, 3496, 3505], "q = (0, 1/2, 0)": [38, 54, 58, 78, 80, 87, 98, 98, 110, 113, 117, 127, 129, 136, 140, 146, 147, 151, 152, 162, 164, 168, 176, 177, 183, 191, 197, 198, 202, 206, 222, 228, 231, 237, 242, 247, 254, 254, 260, 280, 295, 307, 336, 342, 401, 404, 420, 424, 425, 432, 474, 475, 485, 487, 514, 516, 539, 544, 581, 585, 595, 597, 603, 605, 637, 637, 649, 650, 665, 669, 717, 717, 745, 753, 794, 795, 827, 830, 860, 865, 880, 880, 887, 895, 903, 905, 986, 990, 991, 993, 1006, 1012, 1048, 1048, 1060, 1060, 1126, 1130, 1136, 1138, 1173, 1176, 1190, 1193, 1212, 1214, 1275, 1280, 1302, 1307, 1338, 1341, 1407, 1409, 1480, 1481, 1520, 1522, 1576, 1577, 1609, 1609, 1628, 1644, 1653, 1654, 3177, 3177, 3181, 3182, 3187, 3188, 3192, 3194, 3448, 3451, 3496, 3507], "q = (1/2, 0, 1/2)": [48, 68, 74, 77, 89, 96, 96, 103, 106, 114, 121, 121, 126, 128, 136, 140, 145, 150, 151, 154, 162, 170, 171, 174, 185, 195, 200, 204, 206, 206, 223, 224, 230, 233, 240, 241, 248, 251, 258, 272, 300, 301, 345, 347, 403, 404, 420, 422, 428, 429, 470, 471, 484, 489, 510, 514, 542, 545, 581, 582, 593, 595, 603, 608, 637, 640, 651, 652, 666, 667, 716, 720, 743, 753, 797, 800, 830, 831, 869, 871, 877, 879, 882, 882, 906, 914, 987, 992, 994, 994, 1006, 1007, 1010, 1036, 1064, 1065, 1130, 1131, 1138, 1166, 1175, 1176, 1191, 1198, 1217, 1221, 1282, 1282, 1301, 1306, 1336, 1336, 1405, 1418, 1478, 1478, 1522, 1523, 1575, 1577, 1611, 1612, 1613, 1629, 1654, 1655, 3178, 3178, 3180, 3181, 3186, 3186, 3193, 3193, 3448, 3448, 3497, 3501], "q = (0, 1/2, 1/2)": [49, 56, 57, 75, 85, 89, 96, 97, 109, 109, 119, 130, 133, 133, 141, 142, 149, 151, 155, 160, 169, 173, 180, 180, 183, 185, 195, 197, 205, 205, 214, 228, 232, 238, 245, 245, 249, 252, 262, 275, 298, 305, 341, 344, 401, 406, 421, 422, 424, 433, 471, 473, 486, 488, 514, 515, 538, 546, 579, 586, 594, 594, 604, 606, 635, 637, 650, 652, 665, 670, 717, 718, 746, 751, 794, 795, 828, 830, 862, 864, 880, 880, 885, 896, 903, 905, 985, 990, 991, 993, 1006, 1013, 1037, 1052, 1060, 1060, 1126, 1130, 1136, 1139, 1173, 1176, 1191, 1193, 1212, 1212, 1276, 1284, 1302, 1307, 1338, 1341, 1408, 1409, 1480, 1481, 1520, 1522, 1576, 1578, 1607, 1611, 1628, 1648, 1651, 1656, 3177, 3177, 3181, 3182, 3187, 3188, 3192, 3193, 3448, 3449, 3497, 3502], "q = (1/2, 1/2, 0)": [61, 65, 79, 84, 88, 92, 106, 112, 114, 119, 121, 123, 136, 142, 142, 144, 146, 150, 156, 158, 162, 166, 167, 174, 174, 195, 195, 200, 207, 210, 220, 222, 224, 238, 244, 247, 252, 253, 257, 279, 300, 303, 337, 342, 401, 404, 423, 424, 426, 430, 472, 474, 485, 486, 514, 515, 539, 546, 582, 584, 593, 595, 602, 605, 637, 638, 649, 650, 666, 668, 716, 719, 746, 751, 794, 796, 827, 830, 860, 869, 881, 881, 890, 893, 903, 904, 985, 989, 992, 992, 1009, 1009, 1030, 1040, 1060, 1060, 1136, 1138, 1145, 1154, 1173, 1175, 1188, 1188, 1212, 1212, 1275, 1278, 1302, 1306, 1339, 1340, 1405, 1408, 1480, 1481, 1520, 1521, 1576, 1576, 1608, 1609, 1624, 1642, 1651, 1655, 3177, 3177, 3181, 3182, 3187, 3187, 3192, 3192, 3452, 3453, 3497, 3498], "q = (1/2, 1/2, 1/2)": [62, 75, 79, 88, 95, 102, 108, 110, 117, 117, 119, 124, 128, 132, 140, 143, 147, 150, 153, 155, 165, 168, 176, 176, 188, 188, 193, 194, 210, 212, 218, 223, 225, 240, 243, 247, 249, 252, 255, 271, 298, 304, 341, 349, 402, 403, 422, 424, 425, 429, 472, 472, 486, 487, 514, 515, 542, 543, 583, 583, 592, 594, 603, 606, 636, 637, 650, 651, 666, 669, 716, 720, 746, 750, 794, 797, 828, 830, 864, 865, 880, 881, 890, 894, 902, 904, 985, 989, 992, 992, 1009, 1009, 1028, 1041, 1060, 1060, 1136, 1138, 1145, 1149, 1173, 1176, 1186, 1190, 1211, 1213, 1278, 1279, 1302, 1306, 1339, 1340, 1404, 1410, 1480, 1481, 1521, 1521, 1575, 1577, 1608, 1608, 1625, 1644, 1653, 1653, 3177, 3177, 3181, 3182, 3187, 3187, 3192, 3192, 3451, 3453, 3495, 3499]}, "dispersion_cm-1": {"(ζ, 0, 0)": {"ζ = 0": [0, 0, 0, 68, 79, 80, 91, 95, 101, 109, 116, 118, 126, 134, 135, 144, 145, "…", 3194, 3445, 3449, 3494, 3506], "ζ = 1/4*": [22, 29, 63, 68, 85, 94, 98, 102, 107, 109, 112, 114, 120, 130, 132, "…", 3194, 3446, 3449, 3495, 3506], "ζ = 1/2": [36, 48, 61, 74, 91, 97, 100, 100, 103, 113, 114, 118, 126, 133, 137, "…", 3194, 3448, 3449, 3496, 3505]}, "(0, ζ, 0)": {"ζ = 0": [0, 0, 0, 68, 79, 80, 91, 95, 101, 109, 116, 118, 126, 135, 143, 145, 147, "…", 3194, 3445, 3451, 3494, 3509], "ζ = 1/4*": [21, 35, 62, 69, 76, 88, 89, 94, 106, 111, 117, 123, 130, 133, 140, "…", 3194, 3447, 3451, 3495, 3508], "ζ = 1/2": [38, 54, 58, 78, 80, 87, 98, 98, 110, 113, 117, 127, 129, 136, 140, "…", 3194, 3448, 3451, 3496, 3507]}, "(0, 0, ζ)": {"ζ = 0": [0, 0, 0, 68, 79, 80, 91, 95, 101, 109, 116, 118, 126, 134, 135, 145, 146, "…", 3194, 3445, 3447, 3494, 3496], "ζ = 1/4*": [14, 24, 50, 69, 73, 84, 86, 93, 99, 111, 115, 119, 127, 136, 139, "…", 3195, 3445, 3447, 3494, 3496], "ζ = 1/2": [21, 38, 61, 74, 81, 86, 87, 92, 92, 109, 113, 126, 126, 129, 139, 141, "…", 3195, 3445, 3447, 3494, 3496]}}, "density_of_states": {"bin_width_cm-1": 200, "percent_of_modes": [20, 12, 13, 10, 10, 10, 6, 6, 4, 0, 0, 0, 0, 0, 0, 6, 0, 3]}, "mean_frequency_cm-1": 913, "mean_frequency_by_element_cm-1": {"N": 863, "H": 1680, "Pr": 142, "C": 887, "O": 488, "S": 684}, "debye_temperature_of_the_mean_frequency_K": 1751, "widest_gap_cm-1": 1519, "branch_groups": [{"branches": 42, "range_cm-1": [0, 311], "kinetic_energy_percent": {"O": 57, "C": 18, "Pr": 14}}, {"branches": 2, "range_cm-1": [336, 349], "kinetic_energy_percent": {"O": 47, "C": 45}}, {"branches": 2, "range_cm-1": [400, 411], "kinetic_energy_percent": {"O": 67, "C": 21}}, {"branches": 4, "range_cm-1": [420, 433], "kinetic_energy_percent": {"O": 49, "C": 37, "H": 13}}, {"branches": 2, "range_cm-1": [469, 476], "kinetic_energy_percent": {"O": 55, "C": 28}}, {"branches": 2, "range_cm-1": [484, 490], "kinetic_energy_percent": {"O": 95}}, {"branches": 2, "range_cm-1": [510, 516], "kinetic_energy_percent": {"C": 32, "N": 24, "O": 23, "H": 21}}, {"branches": 2, "range_cm-1": [537, 550], "kinetic_energy_percent": {"H": 77, "O": 14}}, {"branches": 6, "range_cm-1": [578, 610], "kinetic_energy_percent": {"O": 62, "S": 14, "C": 12}}, {"branches": 4, "range_cm-1": [635, 656], "kinetic_energy_percent": {"O": 58, "C": 23, "S": 11}}, {"branches": 2, "range_cm-1": [665, 670], "kinetic_energy_percent": {"C": 83}}, {"branches": 2, "range_cm-1": [715, 720], "kinetic_energy_percent": {"C": 60, "N": 17, "H": 15}}, {"branches": 2, "range_cm-1": [742, 757], "kinetic_energy_percent": {"H": 84}}, {"branches": 2, "range_cm-1": [794, 800], "kinetic_energy_percent": {"C": 65, "H": 16, "N": 11}}, {"branches": 2, "range_cm-1": [827, 834], "kinetic_energy_percent": {"O": 53, "C": 38}}, {"branches": 8, "range_cm-1": [860, 915], "kinetic_energy_percent": {"H": 58, "C": 31}}, {"branches": 4, "range_cm-1": [985, 995], "kinetic_energy_percent": {"O": 47, "H": 38, "C": 12}}, {"branches": 4, "range_cm-1": [1005, 1053], "kinetic_energy_percent": {"H": 38, "O": 29, "S": 20, "C": 12}}, {"branches": 2, "range_cm-1": [1060, 1065], "kinetic_energy_percent": {"C": 67, "H": 32}}, {"branches": 10, "range_cm-1": [1125, 1221], "kinetic_energy_percent": {"H": 35, "O": 26, "C": 20, "S": 17}}, {"branches": 2, "range_cm-1": [1275, 1294], "kinetic_energy_percent": {"N": 49, "O": 25, "C": 15}}, {"branches": 2, "range_cm-1": [1301, 1307], "kinetic_energy_percent": {"C": 65, "N": 30}}, {"branches": 2, "range_cm-1": [1336, 1341], "kinetic_energy_percent": {"H": 72, "C": 21}}, {"branches": 2, "range_cm-1": [1404, 1430], "kinetic_energy_percent": {"C": 60, "O": 33}}, {"branches": 2, "range_cm-1": [1477, 1481], "kinetic_energy_percent": {"C": 63, "H": 31}}, {"branches": 2, "range_cm-1": [1520, 1525], "kinetic_energy_percent": {"C": 50, "H": 38, "N": 11}}, {"branches": 2, "range_cm-1": [1575, 1578], "kinetic_energy_percent": {"C": 71, "N": 17}}, {"branches": 6, "range_cm-1": [1607, 1658], "kinetic_energy_percent": {"C": 53, "H": 34, "O": 11}}, {"branches": 8, "range_cm-1": [3177, 3195], "kinetic_energy_percent": {"H": 91}}, {"branches": 2, "range_cm-1": [3445, 3454], "kinetic_energy_percent": {"H": 96}}, {"branches": 2, "range_cm-1": [3494, 3517], "kinetic_energy_percent": {"H": 92}}], "zero_point_energy_meV_per_atom": 169.7, "vibrational_free_energy_meV_per_atom": {"50 K": 170, "100 K": 169, "200 K": 163, "298 K": 152, "600 K": 98, "1000 K": -17}, "vibrational_entropy_J_per_K_mol_atoms": {"50 K": 0.9, "100 K": 3.3, "200 K": 8.0, "298 K": 12.1, "600 K": 22.4, "1000 K": 32.2}, "isochoric_heat_capacity_J_per_K_mol_atoms": {"50 K": 2.0, "100 K": 5.0, "200 K": 8.8, "298 K": 11.8, "600 K": 17.6, "1000 K": 20.8}, "isochoric_specific_heat_at_298_K_J_per_g_K": 0.688, "mean_on_site_force_constant_N_per_m": {"N": 819, "H": 242, "Pr": 218, "C": 816, "O": 395, "S": 1228}, "rms_displacement_along_one_axis_at_298_K_Å": null, "rms_displacement_along_one_axis_at_0_K_Å": null, "rms_displacement_by_axis_at_298_K_Å": null}, "ground_state": {"method": "r²SCAN+rVV10", "program": "our DFT code", "energy_above_hull_meV_per_atom": 206, "magnetic_order_without_4f_moments": "none"}, "notes_on_the_results": {"notes": ["The zone's boundary is listed only where a wave doubles the cell. The softest mode there has 46% of its kinetic energy on Pr, 38% on O and 10% on S, and moves the atoms mostly along a.", "A mode at Γ or on the zone's boundary is too soft, beside the calculation's noise, to be sure of its frequency or that it's real, so the displacements are unsettled and may be far off, and the sums at 50 to 200 K are less sure than the rest."]}, "run_times": {"this_property": ["Our DFT code, r²SCAN+rVV10 single point, 622 runs: from 8 s (46 atoms, 48 k-points) to 2.7 min (92 atoms, 24 k-points) on 16 vCPUs, summing to 8.8 h.", "Our DFT code, r²SCAN DFPT permittivity and Born charges with their ground state (46 atoms, 24 k-points, 192-point k-mesh for the field's response in a reduced basis): 7.3 min on 16 vCPUs (Intel Xeon).", "phonopy, phonon spectrum and thermal properties from given force constants (46 atoms): 21 s on 4 vCPUs (AMD EPYC).", "phonopy, phonon density of states from given force constants (46 atoms): 8 s on 4 vCPUs (AMD EPYC).", "phonopy, phonon dispersion from given force constants (46 atoms): 2 s on 4 vCPUs (AMD EPYC).", "Together these used 142 vCPU-hours."]}}